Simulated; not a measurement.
{"formula": "Nb3SbTe3", "space_group": "P6_3/m", "property": "relaxed structure and formation energy", "method": {"name": "r²SCAN+rVV10", "program": "dft", "known_error": "On compounds with a large volume per atom in our tests, it missed measured formation enthalpies by 0.06 eV per atom and volumes by 1.7% on average. Its competing phases and elements may have used any of our builds. Put on one zero, their energies agreed within 0.13 meV per atom in nine of ten, but about one magnetic run in fifty ended in another state."}, "notes": ["A learned potential took the relaxation's first steps, and DFT finished it. No distortion of lower symmetry was looked for, except any that an order of spins or orbitals brings, so the crystal may be unstable against one.", "The values with spin–orbit coupling rest on a further run, with no atom moved. All the others leave it out.", "The hull is built from a list of measured and predicted phases of these elements, in the same method. Most of those were relaxed by a learned potential and then loosely by DFT, which in a few left the potential's cell as it was.", "In our tests the cohesive energies of 22 transition metals missed by 0.4 eV per atom on average, and a compound carries its elements' errors in proportion.", "The states at the Fermi level are averaged over about 0.1 eV.", "The formation energy is relative to bcc Nb, rhombohedral Sb and trigonal Te.", "Our list of phases has no other structure of this formula, so none was compared."], "structure": {"cell": {"a": 10.573, "c": 3.707}, "sites": [["Nb", "6h", 0.4925, 0.1105, 0.25], ["Sb", "2c", "1/3", "2/3", 0.25], ["Te", "6h", 0.3342, 0.2743, 0.25]], "relaxed_in": "r²SCAN+rVV10", "before_relaxation": {"source": "a calculated one, made by putting other elements into a structure from the Materials Project or the Crystallography Open Database and relaxing it with the learned potential PET-OMat", "space_group": "P6_3/m", "cell": {"a": 10.67, "c": 3.739}, "sites": [["Nb", "6h", 0.4911, 0.1085, 0.25], ["Sb", "2c", "1/3", "2/3", 0.25], ["Te", "6h", 0.3356, 0.2759, 0.25]]}}, "values": {"formation_energy_eV_per_atom": -0.502, "energy_above_hull_meV_per_atom": 8, "cohesive_energy_eV_per_atom": 4.88, "band_gap_eV": 0.0, "states_at_fermi_level_per_eV_per_atom": 0.32, "unenhanced_sommerfeld_coefficient_mJ_per_K2_per_mol_of_atoms": 0.76, "density_g_per_cm3": 7.25, "volume_Å3_per_atom": 25.63, "magnetic_order": "none", "formation_energy_with_spin_orbit_eV_per_atom": -0.5, "band_gap_with_spin_orbit_eV": 0.0, "states_at_fermi_level_with_spin_orbit_per_eV_per_atom": 0.32, "dimensions_of_bonding": 3, "is_polar": false, "nearest_neighbours_Å": {"Nb–Te": 2.77, "Nb–Sb": 2.84}, "neighbours": {"Nb": "4 Te (1 at 2.77, 2 at 2.80 and 1 at 2.95 Å), 2 Sb at 2.84 Å and 2 Nb at 3.05 Å", "Sb": "6 Nb at 2.84 Å [trigonal prism]", "Te": "4 Nb (1 at 2.77, 2 at 2.80 and 1 at 2.95 Å)"}, "shortest_distances_of_other_pairs_Å": {"Sb–Sb": 3.71}, "lowest_mixture_of_other_formulas": [{"formula": "Nb3Te4", "space_group": "P6_3/m", "share_of_atoms": 0.75, "formation_energy_eV_per_atom": -0.561, "structure_is_from": "the Materials Project"}, {"formula": "NbSb2", "space_group": "C2/m", "share_of_atoms": 0.143, "formation_energy_eV_per_atom": -0.344, "structure_is_from": "the Materials Project"}, {"formula": "Nb5Sb4", "space_group": "I4/m", "share_of_atoms": 0.107, "formation_energy_eV_per_atom": -0.381, "structure_is_from": "the Materials Project"}], "energy_above_that_mixture_meV_per_atom": 8}, "notes_on_the_results": {"notes": ["Through its 4 Te, Nb shares edges with 2 Nb, and corners with 8 Nb (Nb–Te–Nb 81 to 124°). That count leaves out Sb.", "The relaxed crystal is itself among the listed phases, one built by analogy with a form of Nb₃AsTe₃.", "No lower state came from starting with parallel spins."]}, "run_times": {"relaxation_and_ground_state": ["r²SCAN+rVV10 single point, 5 runs (14 atoms): from 11 s (160 k-points, light settings) to 36 s (160 k-points, spin-polarised, light settings) on 4 vCPUs, summing to 2.0 min.", "r²SCAN+rVV10 relaxation (14 atoms, 160 k-points, 5 steps): 12 s on 16 vCPUs (AMD EPYC).", "r²SCAN+rVV10 single point with band energies (14 atoms, 176 k-points, bands at 118 k-points): 19 s on 16 vCPUs (AMD EPYC).", "r²SCAN+rVV10 single point with density of states (14 atoms, 72 k-points, 576-point k-mesh for the density of states): 21 s on 4 vCPUs (Intel Xeon 6975P-C).", "r²SCAN+rVV10+SOC single point with density of states (14 atoms, 72 k-points, 576-point k-mesh for the density of states): 35 s on 16 vCPUs (AMD EPYC).", "Together these used 27 vCPU-minutes."]}}